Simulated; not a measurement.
{"pair": "Be–Lu", "atomic_numbers": [4, 71], "series": ["Short-range repulsion between Be and another atom", "Short-range repulsion between Lu and another atom"], "about": "The energy of two neutral atoms as they're pushed together, over that of the separate atoms in the same method. It sets how an ion scatters and slows in plasma etching, sputtering and implantation. Each value is that of the lowest electronic state found with the nuclei at rest. A real collision can be too fast to stay in that state, and can eject electrons, and in a solid the neighbours change the last few eV.", "method": "All-electron calculations in PySCF, spin-unrestricted, with scalar relativity (spin-free X2C), Gaussian nuclei, density fitting and no spin–orbit coupling. The basis is Dyall's uncontracted all-electron triple-zeta one, to which we added even-tempered diffuse functions, and d and f functions in its gaps. It has no counterpoise correction. Of the functionals, r²SCAN is the main one, and only ωB97M-V has a term for dispersion.", "search": "At each distance r²SCAN searched the spins and the numbers of filled σ, π, δ and φ orbitals, in the like double-zeta basis, with real orbitals and the symmetry C2v. It moved one electron at a time, tried the neighbouring distances' configurations and orbitals, and tried opposite spins on the two atoms. The other methods ranked up to twelve of its configurations within 2 eV of its lowest, in that basis. Its own lowest few and each of theirs were then run in the triple-zeta basis, where each method gives its lowest. They all start from r²SCAN's orbitals, so they can miss a state that it puts higher or lacks, as where Hartree–Fock would part the two spins further, or slide into another of the same symmetry. No solution's stability was tested, so one may be a saddle point, and too high. For each free atom, up to eight within 2 eV were run in every method. A d-block atom was also run from every high-spin filling of its s and d orbitals, and of their hybrids. Under about 100 eV, Hartree–Fock then made a like search of its own for the pair, and gives the lower of its two results. MP2 and CCSD(T) weren't run on that search's states.", "correlated_methods": "CCSD(T) is unrestricted MP2 in the triple-zeta basis, plus the difference between CCSD(T) and MP2 in the double-zeta one, without its highest empty orbitals. For the pair it's the lowest over the configurations that are lowest in r²SCAN, ωB97M-V or MP2. A run with an amplitude over 0.6 has broken down, and isn't counted, for the pair or for an atom. CCSD(T) also needs the same Hartree–Fock determinant in both bases. So under 100 eV it isn't given where a jump in the difference between their MP2 correlation energies suggests otherwise, as at about 0.2% of points. MP2 and CCSD(T) correlate the outer 29 of the 75 electrons, and are given only at distances where a gap still lies between those and the rest. In MP2 tests of four heavy pairs that freeze shallow shells, that raised the repulsion by up to 4% at 20 to 110 eV, and by up to 16% at a few eV.", "formulas": "ZBL, Kr–C and Molière aren't calculations of this pair. They're the general screened Coulomb formulas that simulators of sputtering and implantation use, with the last two on Firsov's screening length, as in SDTrimSP's manual (Mutzke et al., report IPP 2019-02).", "numerical_checks": "A sample of 89 pairs was searched again, about twice as widely. Atoms with open d shells are the hardest to search, and there is one such atom in 39 of those pairs, and two in 14. Of the sample's 1845 distances, the second search was over 0.05 eV lower at 5 (at worst by 0.08 eV, for Mg–La at 2.2 Å, or 4% of its energy of 2.11 eV), and the first at 4 (at worst by 0.12 eV, for Br–Zr at 2 Å, or 7.1% of its energy of -1.67 eV). At 24 test geometries of 12 pairs, a much finer grid, exact integrals on the same density, and dropping fewer nearly dependent functions each moved r²SCAN's repulsion by at most 0.004 eV, and at most 0.7%.", "lab_check": "This sort of pair hasn't been checked against measurements, which we have only for pairs of noble gases. Pairs of noble gases missed our check against 26 curves of 14 pairs, which were fitted to the scattering of fast beams between 1954 and 1974, and mostly come from one review (Leonas, Sov. Phys. Usp. 15, 266 (1973)). At the middles of those curves, from 0.4 to 78 eV, r²SCAN's closest approach is off by a mean 5.4% (the mark was 5%, the signed mean is +3.7% and the worst 13%), CCSD(T)'s by 5.4% and the ZBL formula's by 9.7%. In its changes between pairs, of a mean 0.61 Å, r²SCAN is off by 21% (the mark was a third), with the right sign in 219 of the 222 over 0.1 Å.", "doubts": ["Some of these results are doubtful; see the notes after them."], "free_atoms_in_r²SCAN": {"Be": {"spin": 0, "highest_filled_level_eV": -5.75}, "Lu": {"spin": 1, "highest_filled_level_eV": -2.62}}, "energies_eV": [{"distance_Å": 0.15, "r²SCAN": 8512.9, "LDA": 8509.3, "PBE0": 8511.2, "ωB97M-V": 8513.2, "Hartree–Fock": 8507.9, "MP2": 8510.8, "CCSD(T)": 8510.0, "ZBL": 9313.9, "Kr–C": 8774.1, "Molière": 8430.4}, {"distance_Å": 0.2, "r²SCAN": 4702.7, "LDA": 4700.9, "PBE0": 4701.8, "ωB97M-V": 4703.3, "Hartree–Fock": 4697.0, "MP2": 4699.6, "CCSD(T)": 4699.0, "ZBL": 5332.9, "Kr–C": 5001.2, "Molière": 4859.4}, {"distance_Å": 0.25, "r²SCAN": 2841.5, "LDA": 2840.3, "PBE0": 2841.1, "ωB97M-V": 2842.7, "Hartree–Fock": 2836.6, "MP2": 2838.7, "CCSD(T)": 2838.2, "ZBL": 3317.3, "Kr–C": 3111.5, "Molière": 3090.3}, {"distance_Å": 0.3, "r²SCAN": 1844.7, "LDA": 1842.6, "PBE0": 1844.6, "ωB97M-V": 1845.9, "Hartree–Fock": 1841.4, "MP2": 1842.6, "CCSD(T)": 1842.1, "ZBL": 2182.0, "Kr–C": 2048.6, "Molière": 2099.0}, {"distance_Å": 0.35, "r²SCAN": 1255.0, "LDA": 1252.5, "PBE0": 1255.0, "ωB97M-V": 1256.3, "Hartree–Fock": 1254.0, "MP2": 1253.3, "CCSD(T)": 1253.3, "ZBL": 1495.8, "Kr–C": 1404.0, "Molière": 1492.4}, {"distance_Å": 0.4, "r²SCAN": 877.2, "LDA": 874.6, "PBE0": 877.4, "ωB97M-V": 878.5, "Hartree–Fock": 877.8, "MP2": 875.6, "CCSD(T)": 876.0, "ZBL": 1059.1, "Kr–C": 992.0, "Molière": 1096.2}, {"distance_Å": 0.45, "r²SCAN": 625.8, "LDA": 623.3, "PBE0": 626.1, "ωB97M-V": 627.0, "Hartree–Fock": 627.5, "MP2": 623.9, "CCSD(T)": 624.9, "ZBL": 769.6, "Kr–C": 718.1, "Molière": 824.4}, {"distance_Å": 0.5, "r²SCAN": 455.7, "LDA": 453.4, "PBE0": 456.2, "ωB97M-V": 457.0, "Hartree–Fock": 458.1, "MP2": 453.7, "CCSD(T)": 455.1, "ZBL": 571.5, "Kr–C": 530.4, "Molière": 631.1}, {"distance_Å": 0.6, "r²SCAN": 257.2, "LDA": 255.0, "PBE0": 257.9, "ωB97M-V": 258.5, "Hartree–Fock": 260.5, "MP2": 255.5, "CCSD(T)": 257.3, "ZBL": 331.5, "Kr–C": 303.9, "Molière": 383.7}, {"distance_Å": 0.7, "r²SCAN": 154.9, "LDA": 152.8, "PBE0": 155.6, "ωB97M-V": 156.2, "Hartree–Fock": 158.7, "MP2": 153.9, "CCSD(T)": 155.6, "ZBL": 202.5, "Kr–C": 183.2, "Molière": 241.4}, {"distance_Å": 0.8, "r²SCAN": 96.26, "LDA": 94.33, "PBE0": 96.94, "ωB97M-V": 97.42, "Hartree–Fock": 100.1, "MP2": 95.78, "CCSD(T)": 97.34, "ZBL": 128.6, "Kr–C": 114.8, "Molière": 155.4}, {"distance_Å": 0.9, "r²SCAN": 60.51, "LDA": 58.79, "PBE0": 61.1, "ωB97M-V": 61.52, "Hartree–Fock": 64.08, "MP2": 60.29, "CCSD(T)": 61.64, "ZBL": 84.09, "Kr–C": 74.12, "Molière": 101.7}, {"distance_Å": 1.0, "r²SCAN": 38.42, "LDA": 36.93, "PBE0": 38.93, "ωB97M-V": 39.33, "Hartree–Fock": 41.6, "MP2": 38.4, "CCSD(T)": 39.52, "ZBL": 56.33, "Kr–C": 48.95, "Molière": 67.39}, {"distance_Å": 1.1, "r²SCAN": 24.81, "LDA": 23.53, "PBE0": 25.26, "ωB97M-V": 25.65, "Hartree–Fock": 27.6, "MP2": 25.04, "CCSD(T)": 25.87, "ZBL": 38.49, "Kr–C": 32.91, "Molière": 45.13}, {"distance_Å": 1.2, "r²SCAN": 16.43, "LDA": 15.34, "PBE0": 16.84, "ωB97M-V": 17.24, "Hartree–Fock": 18.87, "MP2": 16.92, "CCSD(T)": 17.46, "ZBL": 26.76, "Kr–C": 22.43, "Molière": 30.47}, {"distance_Å": 1.3, "r²SCAN": 11.23, "LDA": 10.31, "PBE0": 11.62, "ωB97M-V": 12.04, "Hartree–Fock": 13.37, "MP2": 11.9, "CCSD(T)": 12.23, "ZBL": 18.9, "Kr–C": 15.46, "Molière": 20.72}, {"distance_Å": 1.4, "r²SCAN": 7.904, "LDA": 7.15, "PBE0": 8.291, "ωB97M-V": 8.75, "Hartree–Fock": 9.772, "MP2": 8.71, "CCSD(T)": 8.899, "ZBL": 13.54, "Kr–C": 10.74, "Molière": 14.17}, {"distance_Å": 1.5, "r²SCAN": 5.69, "LDA": 5.071, "PBE0": 6.077, "ωB97M-V": 6.582, "Hartree–Fock": 7.229, "MP2": 6.602, "CCSD(T)": 6.685, "ZBL": 9.823, "Kr–C": 7.52, "Molière": 9.746}, {"distance_Å": 1.6, "r²SCAN": 4.143, "LDA": 3.627, "PBE0": 4.523, "ωB97M-V": 5.075, "Hartree–Fock": 5.388, "MP2": 4.896, "CCSD(T)": 5.136, "ZBL": 7.214, "Kr–C": 5.295, "Molière": 6.731}, {"distance_Å": 1.8, "r²SCAN": 1.838, "LDA": 1.467, "PBE0": 2.095, "ωB97M-V": 2.671, "Hartree–Fock": 2.884, "MP2": 2.325, "CCSD(T)": 2.595, "ZBL": 4.02, "Kr–C": 2.661, "Molière": 3.247}, {"distance_Å": 2.0, "r²SCAN": 0.358, "LDA": 0.067, "PBE0": 0.583, "ωB97M-V": 1.229, "Hartree–Fock": 1.259, "MP2": 0.845, "CCSD(T)": 1.092, "ZBL": 2.327, "Kr–C": 1.357, "Molière": 1.586}, {"distance_Å": 2.2, "r²SCAN": -0.344, "LDA": -0.557, "PBE0": -0.124, "ωB97M-V": 0.454, "Hartree–Fock": 0.429, "MP2": 0.265, "CCSD(T)": 0.366, "ZBL": 1.39, "Kr–C": 0.7, "Molière": 0.782}, {"distance_Å": 2.4, "r²SCAN": -0.63, "LDA": -0.89, "PBE0": -0.51, "ωB97M-V": -0.172, "Hartree–Fock": -0.058, "MP2": -0.074, "CCSD(T)": -0.272, "ZBL": 0.853, "Kr–C": 0.364, "Molière": 0.389}], "closest_approach": {"about": "The turning point of a head-on collision with that energy in the centre-of-mass frame, by interpolating each method's energies.", "values": [{"energy_eV": 1, "distance_Å": {"r²SCAN": 1.897, "LDA": 1.855, "PBE0": 1.929, "ωB97M-V": 2.051, "Hartree–Fock": 2.051, "MP2": 1.968, "CCSD(T)": 2.02, "ZBL": 2.334, "Kr–C": 2.092, "Molière": 2.13}, "formulas'_errors_in_%_of_r²SCAN's_distance": {"ZBL": 23.0, "Kr–C": 10.3, "Molière": 12.3}, "of_the_methods_but_Hartree–Fock": {"spread_in_%_of_r²SCAN's_distance": 10.3, "against_ZBL": "all stop the atoms closer together"}}, {"energy_eV": 3, "distance_Å": {"r²SCAN": 1.688, "LDA": 1.65, "PBE0": 1.715, "ωB97M-V": 1.766, "Hartree–Fock": 1.789, "MP2": 1.737, "CCSD(T)": 1.761, "ZBL": 1.905, "Kr–C": 1.765, "Molière": 1.822}, "formulas'_errors_in_%_of_r²SCAN's_distance": {"ZBL": 12.9, "Kr–C": 4.5, "Molière": 7.9}, "of_the_methods_but_Hartree–Fock": {"spread_in_%_of_r²SCAN's_distance": 6.9, "against_ZBL": "all stop the atoms closer together"}}, {"energy_eV": 10, "distance_Å": {"r²SCAN": 1.332, "LDA": 1.308, "PBE0": 1.343, "ωB97M-V": 1.357, "Hartree–Fock": 1.392, "MP2": 1.354, "CCSD(T)": 1.362, "ZBL": 1.494, "Kr–C": 1.42, "Molière": 1.493}, "formulas'_errors_in_%_of_r²SCAN's_distance": {"ZBL": 12.2, "Kr–C": 6.6, "Molière": 12.1}, "of_the_methods_but_Hartree–Fock": {"spread_in_%_of_r²SCAN's_distance": 4.0, "against_ZBL": "all stop the atoms closer together"}}, {"energy_eV": 30, "distance_Å": {"r²SCAN": 1.056, "LDA": 1.046, "PBE0": 1.06, "ωB97M-V": 1.063, "Hartree–Fock": 1.079, "MP2": 1.057, "CCSD(T)": 1.064, "ZBL": 1.168, "Kr–C": 1.124, "Molière": 1.204}, "formulas'_errors_in_%_of_r²SCAN's_distance": {"ZBL": 10.6, "Kr–C": 6.4, "Molière": 14.0}, "of_the_methods_but_Hartree–Fock": {"spread_in_%_of_r²SCAN's_distance": 1.8, "against_ZBL": "all stop the atoms closer together"}}, {"energy_eV": 100, "distance_Å": {"r²SCAN": 0.792, "LDA": 0.788, "PBE0": 0.793, "ωB97M-V": 0.794, "Hartree–Fock": 0.8, "MP2": 0.791, "CCSD(T)": 0.794, "ZBL": 0.858, "Kr–C": 0.831, "Molière": 0.904}, "formulas'_errors_in_%_of_r²SCAN's_distance": {"ZBL": 8.4, "Kr–C": 4.9, "Molière": 14.2}, "of_the_methods_but_Hartree–Fock": {"spread_in_%_of_r²SCAN's_distance": 0.8, "against_ZBL": "all stop the atoms closer together"}}, {"energy_eV": 300, "distance_Å": {"r²SCAN": 0.572, "LDA": 0.57, "PBE0": 0.572, "ωB97M-V": 0.573, "Hartree–Fock": 0.574, "MP2": 0.571, "CCSD(T)": 0.572, "ZBL": 0.62, "Kr–C": 0.602, "Molière": 0.652}, "formulas'_errors_in_%_of_r²SCAN's_distance": {"ZBL": 8.4, "Kr–C": 5.4, "Molière": 14.1}, "of_the_methods_but_Hartree–Fock": {"spread_in_%_of_r²SCAN's_distance": 0.4, "against_ZBL": "all stop the atoms closer together"}}, {"energy_eV": 1000, "distance_Å": {"r²SCAN": 0.3813, "LDA": 0.381, "PBE0": 0.3813, "ωB97M-V": 0.3815, "Hartree–Fock": 0.3813, "MP2": 0.3811, "CCSD(T)": 0.3811, "ZBL": 0.4087, "Kr–C": 0.3988, "Molière": 0.4157}, "formulas'_errors_in_%_of_r²SCAN's_distance": {"ZBL": 7.2, "Kr–C": 4.6, "Molière": 9.0}, "of_the_methods_but_Hartree–Fock": {"spread_in_%_of_r²SCAN's_distance": 0.1, "against_ZBL": "all stop the atoms closer together"}}, {"energy_eV": 3000, "distance_Å": {"r²SCAN": 0.2442, "LDA": 0.2442, "PBE0": 0.2442, "ωB97M-V": 0.2442, "Hartree–Fock": 0.244, "MP2": 0.2441, "CCSD(T)": 0.2441, "ZBL": 0.2615, "Kr–C": 0.2541, "Molière": 0.2536}, "formulas'_errors_in_%_of_r²SCAN's_distance": {"ZBL": 7.1, "Kr–C": 4.1, "Molière": 3.8}, "of_the_methods_but_Hartree–Fock": {"spread_in_%_of_r²SCAN's_distance": 0.1, "against_ZBL": "all stop the atoms closer together"}}]}, "momentum_transfer_cross_section": {"about": "The classical scattering integral of 1 − cos θ over the impact area, at that energy in the centre-of-mass frame, by our own quadrature. A calculated curve counts only where it's positive, so the pair's attraction is left out. The nuclear stopping is the energy that the moving atom loses to one at rest, integrated over the impact area, and so is that area times half its loss in a head-on collision. It's for the elements' mean masses, and leaves out electronic stopping.", "values": [{"energy_eV": 100, "area_Å²": {"r²SCAN": 2.37, "LDA": 2.34, "PBE0": 2.38, "ωB97M-V": 2.39, "Hartree–Fock": 2.44, "MP2": 2.36, "CCSD(T)": 2.39, "ZBL": 2.82, "Kr–C": 2.64, "Molière": 3.1}, "formulas'_errors_in_%_of_r²SCAN's_area": {"ZBL": 18.7, "Kr–C": 11.1, "Molière": 30.4}, "nuclear_stopping": {"Be on Lu": {"energy_in_the_laboratory_eV": 105, "eV_Å²": {"r²SCAN": 23.3, "ZBL": 27.6}}, "Lu on Be": {"energy_in_the_laboratory_eV": 2041, "eV_Å²": {"r²SCAN": 452.0, "ZBL": 536.0}}}}, {"energy_eV": 300, "area_Å²": {"r²SCAN": 1.3, "LDA": 1.3, "PBE0": 1.31, "ωB97M-V": 1.31, "Hartree–Fock": 1.32, "MP2": 1.3, "CCSD(T)": 1.3, "ZBL": 1.53, "Kr–C": 1.44, "Molière": 1.71}, "formulas'_errors_in_%_of_r²SCAN's_area": {"ZBL": 17.1, "Kr–C": 10.4, "Molière": 30.9}, "nuclear_stopping": {"Be on Lu": {"energy_in_the_laboratory_eV": 315, "eV_Å²": {"r²SCAN": 38.3, "ZBL": 44.9}}, "Lu on Be": {"energy_in_the_laboratory_eV": 6124, "eV_Å²": {"r²SCAN": 744.0, "ZBL": 871.0}}}}, {"energy_eV": 1000, "area_Å²": {"r²SCAN": 0.604, "LDA": 0.603, "PBE0": 0.605, "ωB97M-V": 0.605, "Hartree–Fock": 0.605, "MP2": 0.603, "CCSD(T)": 0.603, "ZBL": 0.7, "Kr–C": 0.666, "Molière": 0.754}, "formulas'_errors_in_%_of_r²SCAN's_area": {"ZBL": 15.9, "Kr–C": 10.1, "Molière": 24.7}, "nuclear_stopping": {"Be on Lu": {"energy_in_the_laboratory_eV": 1052, "eV_Å²": {"r²SCAN": 59.2, "ZBL": 68.6}}, "Lu on Be": {"energy_in_the_laboratory_eV": 20414, "eV_Å²": {"r²SCAN": 1150.0, "ZBL": 1330.0}}}}, {"energy_eV": 3000, "area_Å²": {"r²SCAN": 0.267, "LDA": 0.266, "PBE0": 0.267, "ωB97M-V": 0.267, "Hartree–Fock": 0.266, "MP2": 0.266, "CCSD(T)": 0.266, "ZBL": 0.306, "Kr–C": 0.291, "Molière": 0.303}, "formulas'_errors_in_%_of_r²SCAN's_area": {"ZBL": 14.9, "Kr–C": 9.1, "Molière": 13.7}, "nuclear_stopping": {"Be on Lu": {"energy_in_the_laboratory_eV": 3155, "eV_Å²": {"r²SCAN": 78.3, "ZBL": 90.0}}, "Lu on Be": {"energy_in_the_laboratory_eV": 61243, "eV_Å²": {"r²SCAN": 1520.0, "ZBL": 1750.0}}}}]}, "electronic_states": {"about": "In r²SCAN. The screening is the energy as a share of the bare nuclei's repulsion. The spin is the excess of electrons with one spin over those with the other, or 2S. Where S² is well over S(S + 1), the determinant mixes several spin states, and its spin needn't be the true ground state's. Other methods' spins are given where their lowest configuration's differs. A dipole is positive if the second atom's end is. The next configuration's energy is over the lowest's, and is given only where one that was run lies within 1 eV. It has to differ in its numbers of σ, π, δ or φ electrons, or of doubly filled orbitals.", "values": [{"distance_Å": 0.15, "screening": 0.312, "electrons": "27 σ, 30 π, 14 δ, 4 φ", "spin": 5, "S²": 8.76, "highest_filled_level_eV": -4.5, "dipole_D": 0.15, "starts_tried": 15}, {"distance_Å": 0.2, "screening": 0.23, "electrons": "27 σ, 30 π, 14 δ, 4 φ", "spin": 5, "S²": 8.76, "highest_filled_level_eV": -4.09, "dipole_D": 0.11, "next_configuration_eV": 0.85, "starts_tried": 17}, {"distance_Å": 0.25, "screening": 0.174, "electrons": "27 σ, 30 π, 14 δ, 4 φ", "spin": 5, "S²": 8.76, "highest_filled_level_eV": -3.8, "dipole_D": 0.18, "next_configuration_eV": 0.49, "starts_tried": 19}, {"distance_Å": 0.3, "screening": 0.135, "electrons": "27 σ, 30 π, 14 δ, 4 φ", "spin": 5, "S²": 8.75, "highest_filled_level_eV": -3.52, "dipole_D": 0.29, "spin_in_other_methods": {"LDA": 1, "PBE0": 1, "ωB97M-V": 1, "MP2": 1, "CCSD(T)": 1}, "next_configuration_eV": 0.06, "starts_tried": 23}, {"distance_Å": 0.35, "screening": 0.107, "electrons": "28 σ, 30 π, 13 δ, 4 φ", "spin": 3, "S²": 3.77, "highest_filled_level_eV": -4.77, "dipole_D": 0.97, "spin_in_other_methods": {"LDA": 1, "PBE0": 1, "ωB97M-V": 1, "MP2": 1, "CCSD(T)": 1}, "next_configuration_eV": 0.0, "starts_tried": 24}, {"distance_Å": 0.4, "screening": 0.0858, "electrons": "28 σ, 31 π, 12 δ, 4 φ", "spin": 1, "S²": 0.89, "highest_filled_level_eV": -4.81, "dipole_D": 0.61, "spin_in_other_methods": {"Hartree–Fock": 3}, "next_configuration_eV": 0.27, "starts_tried": 19}, {"distance_Å": 0.45, "screening": 0.0689, "electrons": "28 σ, 31 π, 12 δ, 4 φ", "spin": 1, "S²": 0.81, "highest_filled_level_eV": -4.57, "dipole_D": 0.85, "next_configuration_eV": 0.56, "starts_tried": 15}, {"distance_Å": 0.5, "screening": 0.0557, "electrons": "28 σ, 31 π, 12 δ, 4 φ", "spin": 1, "S²": 0.79, "highest_filled_level_eV": -4.32, "dipole_D": 1.1, "next_configuration_eV": 0.82, "starts_tried": 14}, {"distance_Å": 0.6, "screening": 0.0377, "electrons": "28 σ, 31 π, 12 δ, 4 φ", "spin": 1, "S²": 0.77, "highest_filled_level_eV": -3.96, "dipole_D": 1.71, "starts_tried": 14}, {"distance_Å": 0.7, "screening": 0.0265, "electrons": "28 σ, 31 π, 12 δ, 4 φ", "spin": 1, "S²": 0.76, "highest_filled_level_eV": -3.77, "dipole_D": 2.36, "starts_tried": 14}, {"distance_Å": 0.8, "screening": 0.0188, "electrons": "28 σ, 31 π, 12 δ, 4 φ", "spin": 1, "S²": 0.76, "highest_filled_level_eV": -3.74, "dipole_D": 2.9, "starts_tried": 14}, {"distance_Å": 0.9, "screening": 0.0133, "electrons": "28 σ, 31 π, 12 δ, 4 φ", "spin": 1, "S²": 0.76, "highest_filled_level_eV": -3.8, "dipole_D": 3.3, "starts_tried": 14}, {"distance_Å": 1.0, "screening": 0.0094, "electrons": "28 σ, 31 π, 12 δ, 4 φ", "spin": 1, "S²": 0.77, "highest_filled_level_eV": -3.88, "dipole_D": 3.56, "starts_tried": 14}, {"distance_Å": 1.1, "screening": 0.00667, "electrons": "28 σ, 31 π, 12 δ, 4 φ", "spin": 1, "S²": 0.77, "highest_filled_level_eV": -3.96, "dipole_D": 3.68, "starts_tried": 14}, {"distance_Å": 1.2, "screening": 0.00482, "electrons": "28 σ, 31 π, 12 δ, 4 φ", "spin": 1, "S²": 0.79, "highest_filled_level_eV": -3.99, "dipole_D": 3.63, "starts_tried": 15}, {"distance_Å": 1.3, "screening": 0.00357, "electrons": "28 σ, 31 π, 12 δ, 4 φ", "spin": 1, "S²": 0.82, "highest_filled_level_eV": -3.97, "dipole_D": 3.44, "next_configuration_eV": 0.86, "starts_tried": 16}, {"distance_Å": 1.4, "screening": 0.00271, "electrons": "28 σ, 31 π, 12 δ, 4 φ", "spin": 1, "S²": 0.86, "highest_filled_level_eV": -3.87, "dipole_D": 3.2, "spin_in_other_methods": {"Hartree–Fock": 3}, "next_configuration_eV": 0.61, "starts_tried": 16}, {"distance_Å": 1.5, "screening": 0.00209, "electrons": "28 σ, 31 π, 12 δ, 4 φ", "spin": 1, "S²": 0.89, "highest_filled_level_eV": -3.67, "dipole_D": 3.04, "spin_in_other_methods": {"Hartree–Fock": 3}, "next_configuration_eV": 0.35, "starts_tried": 17}, {"distance_Å": 1.6, "screening": 0.00162, "electrons": "28 σ, 31 π, 12 δ, 4 φ", "spin": 1, "S²": 0.9, "highest_filled_level_eV": -3.42, "dipole_D": 3.06, "spin_in_other_methods": {"Hartree–Fock": 3, "MP2": 3}, "next_configuration_eV": 0.11, "starts_tried": 18}, {"distance_Å": 1.8, "screening": 0.000809, "electrons": "29 σ, 30 π, 12 δ, 4 φ", "spin": 3, "S²": 3.76, "highest_filled_level_eV": -3.8, "dipole_D": 1.71, "next_configuration_eV": 0.41, "starts_tried": 18}, {"distance_Å": 2.0, "screening": 0.000175, "electrons": "29 σ, 30 π, 12 δ, 4 φ", "spin": 3, "S²": 3.77, "highest_filled_level_eV": -3.93, "dipole_D": 2.27, "spin_in_other_methods": {"Hartree–Fock": 1}, "next_configuration_eV": 0.7, "starts_tried": 19}, {"distance_Å": 2.2, "screening": -0.000185, "electrons": "29 σ, 30 π, 12 δ, 4 φ", "spin": 3, "S²": 3.78, "highest_filled_level_eV": -3.78, "dipole_D": 2.75, "spin_in_other_methods": {"ωB97M-V": 1, "Hartree–Fock": 1, "CCSD(T)": 1}, "next_configuration_eV": 0.27, "starts_tried": 22}, {"distance_Å": 2.4, "screening": -0.00037, "electrons": "30 σ, 29 π, 12 δ, 4 φ", "spin": 1, "S²": 1.33, "highest_filled_level_eV": -3.86, "dipole_D": 1.52, "next_configuration_eV": 0.09, "starts_tried": 22}]}, "convergence_with_the_basis": [{"distance_Å": 0.25, "r²SCAN_eV": {"double_zeta": 2855.0, "triple_zeta": 2841.5, "quadruple_zeta": 2838.8}, "triple_over_quadruple_in_%": 0.1}, {"distance_Å": 0.6, "r²SCAN_eV": {"double_zeta": 259.4, "triple_zeta": 257.2, "quadruple_zeta": 256.9}, "triple_over_quadruple_in_%": 0.1}, {"distance_Å": 1.1, "r²SCAN_eV": {"double_zeta": 24.97, "triple_zeta": 24.81, "quadruple_zeta": 24.72}, "triple_over_quadruple_in_%": 0.4}, {"distance_Å": 1.6, "r²SCAN_eV": {"double_zeta": 4.174, "triple_zeta": 4.143, "quadruple_zeta": 4.134}, "triple_over_quadruple_in_%": 0.2}], "against_VASP": {"about": "How close VASP's PAW files can come. These are other runs than those above: r²SCAN without spin and with Fermi smearing of 0.3 eV, for the pair and its atoms, so that both codes treat spin and occupations alike. The values are free energies. VASP had its PBE-made files, a cubic box of 11 Å and the stated cutoff. Its error is against PySCF with all electrons, and includes those of its frozen cores, its overlapping spheres, its cutoff and its box, and that of PySCF's basis. The box's reached 3.5% in tests with Cs, at 3 eV. VASP's error is given as a percentage only where the all-electron repulsion is over 3 eV. A null is a run that didn't converge or finish, as VASP's may not where its spheres overlap far.", "values": [{"distance_Å": 0.7, "all_electrons_eV": 155.0, "VASP_eV": {"Be and Lu_3 at 400 eV": 86.53, "Be_sv and Lu at 400 eV": 313.7, "Be_sv_GW and Lu at 900 eV": 289.3}, "error_in_%": {"Be and Lu_3 at 400 eV": -44.2, "Be_sv and Lu at 400 eV": 102.4, "Be_sv_GW and Lu at 900 eV": 86.6}}, {"distance_Å": 0.8, "all_electrons_eV": 96.38, "VASP_eV": {"Be and Lu_3 at 400 eV": 58.48, "Be_sv and Lu at 400 eV": 189.2, "Be_sv_GW and Lu at 900 eV": 185.3}, "error_in_%": {"Be and Lu_3 at 400 eV": -39.3, "Be_sv and Lu at 400 eV": 96.3, "Be_sv_GW and Lu at 900 eV": 92.3}}, {"distance_Å": 0.9, "all_electrons_eV": 60.62, "VASP_eV": {"Be and Lu_3 at 400 eV": 40.18, "Be_sv and Lu at 400 eV": 112.3, "Be_sv_GW and Lu at 900 eV": 112.7}, "error_in_%": {"Be and Lu_3 at 400 eV": -33.7, "Be_sv and Lu at 400 eV": 85.2, "Be_sv_GW and Lu at 900 eV": 85.9}}, {"distance_Å": 1.0, "all_electrons_eV": 38.53, "VASP_eV": {"Be and Lu_3 at 400 eV": 28.11, "Be_sv and Lu at 400 eV": 64.13, "Be_sv_GW and Lu at 900 eV": 64.6}, "error_in_%": {"Be and Lu_3 at 400 eV": -27.0, "Be_sv and Lu at 400 eV": 66.4, "Be_sv_GW and Lu at 900 eV": 67.7}}, {"distance_Å": 1.1, "all_electrons_eV": 24.92, "VASP_eV": {"Be and Lu_3 at 400 eV": 20.04, "Be_sv and Lu at 400 eV": 35.83, "Be_sv_GW and Lu at 900 eV": 36.45}, "error_in_%": {"Be and Lu_3 at 400 eV": -19.6, "Be_sv and Lu at 400 eV": 43.8, "Be_sv_GW and Lu at 900 eV": 46.3}}, {"distance_Å": 1.2, "all_electrons_eV": 16.54, "VASP_eV": {"Be and Lu_3 at 400 eV": 14.55, "Be_sv and Lu at 400 eV": 20.52, "Be_sv_GW and Lu at 900 eV": 21.33}, "error_in_%": {"Be and Lu_3 at 400 eV": -12.1, "Be_sv and Lu at 400 eV": 24.0, "Be_sv_GW and Lu at 900 eV": 28.9}}, {"distance_Å": 1.3, "all_electrons_eV": 11.34, "VASP_eV": {"Be and Lu_3 at 400 eV": 10.71, "Be_sv and Lu at 400 eV": 12.66, "Be_sv_GW and Lu at 900 eV": 13.35}, "error_in_%": {"Be and Lu_3 at 400 eV": -5.6, "Be_sv and Lu at 400 eV": 11.6, "Be_sv_GW and Lu at 900 eV": 17.7}}, {"distance_Å": 1.4, "all_electrons_eV": 8.03, "VASP_eV": {"Be and Lu_3 at 400 eV": 7.938, "Be_sv and Lu at 400 eV": 8.535, "Be_sv_GW and Lu at 900 eV": 8.913}, "error_in_%": {"Be and Lu_3 at 400 eV": -1.2, "Be_sv and Lu at 400 eV": 6.3, "Be_sv_GW and Lu at 900 eV": 11.0}}, {"distance_Å": 1.5, "all_electrons_eV": 5.809, "VASP_eV": {"Be and Lu_3 at 400 eV": 5.879, "Be_sv and Lu at 400 eV": 6.109, "Be_sv_GW and Lu at 900 eV": 6.203}, "error_in_%": {"Be and Lu_3 at 400 eV": 1.2, "Be_sv and Lu at 400 eV": 5.2, "Be_sv_GW and Lu at 900 eV": 6.8}}, {"distance_Å": 1.6, "all_electrons_eV": 4.228, "VASP_eV": {"Be and Lu_3 at 400 eV": 4.32, "Be_sv and Lu at 400 eV": 4.432, "Be_sv_GW and Lu at 900 eV": 4.41}, "error_in_%": {"Be and Lu_3 at 400 eV": 2.2, "Be_sv and Lu at 400 eV": 4.8, "Be_sv_GW and Lu at 900 eV": 4.3}}, {"distance_Å": 1.8, "all_electrons_eV": 2.131, "VASP_eV": {"Be and Lu_3 at 400 eV": 2.193, "Be_sv and Lu at 400 eV": 2.202, "Be_sv_GW and Lu at 900 eV": 2.196}}]}, "notes_on_the_results": {"doubts": ["At 1.3, 1.4, 1.5, 1.6 Å a coupled-cluster amplitude is over 0.25, so one determinant describes the pair poorly, and MP2 and CCSD(T) are less sure there."]}, "run_times": ["a free atom's levels in PySCF, in r²SCAN and then Hartree–Fock, to choose its frozen core, 2 runs (1 atoms): 2 to 18 s each on 16 vCPUs (AMD EPYC).", "all-electron runs of a free atom in PySCF: a search of its configurations in r²SCAN, and then LDA, PBE0, ωB97M-V, Hartree–Fock, MP2 and CCSD(T), 2 runs (1 atoms): 8 to 193 s each on 16 vCPUs (AMD EPYC).", "all-electron runs of the pair at each distance in PySCF: a search of its configurations in r²SCAN, and then LDA, PBE0, ωB97M-V, Hartree–Fock, MP2 and CCSD(T) (2 atoms): 4,507 s on 32 vCPUs (AMD EPYC).", "a search of the pair's configurations, in all-electron Hartree–Fock in PySCF (2 atoms): 3,460 s on 16 vCPUs (Intel Xeon).", "all-electron runs of a free atom in PySCF, from each high-spin filling of its s and d orbitals: r²SCAN, LDA, PBE0, ωB97M-V, Hartree–Fock, MP2 and CCSD(T) (1 atoms): 280 s on 16 vCPUs (AMD EPYC).", "all-electron r²SCAN single points without spin in PySCF, of the pair and its atoms (2 atoms): 142 s on 16 vCPUs (AMD EPYC)."]}